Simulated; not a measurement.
{"formula": "La6CP2Se3", "space_group": "C2/m", "property": "plasma frequency and Fermi velocity", "method": {"name": "r²SCAN+rVV10", "program": "The DFT code and BoltzTraP2 26.3.1", "known_error": "In our tests on 28 metals, its plasma frequencies missed the measured ones by 13% in the median and were mostly too high, most of all in the magnets Fe and FeSn, at 1.7 and 2.6 times the measured."}, "notes": ["BoltzTraP2 interpolated the bands from 481 irreducible k-points. The sums over the Fermi surface are at 300 K, without spin–orbit coupling. The plasma frequency is Drude's, unscreened. All electrons are taken to have one mean free path λ, which isn't calculated. Correlations that make electrons heavier are left out."], "values": {"plasma_frequency_eV": 3.29, "rms_fermi_velocity_1e5_m_per_s": 5.68, "resistivity_times_mean_free_path_1e-16_ohm_m2": 26.9, "lowest_plasma_frequency_eV": 3.06, "highest_plasma_frequency_eV": 3.43, "resistivity_times_mean_free_path_along_best_axis_1e-16_ohm_m2": 24.1, "resistivity_times_mean_free_path_along_worst_axis_1e-16_ohm_m2": 31.0}, "structure": {"cell": {"a": 18.541, "b": 4.184, "c": 8.576, "beta": 104.52}, "sites": [["La", "4i", 0.152, 0, 0.0841], ["La", "4i", 0.1688, 0, 0.5763], ["La", "4i", 0.4989, 0, 0.782], ["C", "2a", 0, 0, 0], ["P", "4i", 0.3344, 0, 0.667], ["Se", "2c", 0, 0, 0.5], ["Se", "4i", 0.3301, 0, 0.1644]], "relaxed_in": "r²SCAN+rVV10", "starting_structure": "a calculated one from the Alexandria database"}, "ground_state": {"method": "r²SCAN+rVV10", "program": "dft", "energy_above_hull_meV_per_atom": 28, "magnetic_order": "none"}, "notes_on_the_results": {"notes": ["The plasma frequency is 3.43 eV along b, 3.35 at 30° from [101] and 3.06 at 12° from [10−1], with a root mean square of 3.29. On their own k-mesh, these sums have 0.34 states per eV and atom at the Fermi level.", "The resistivity times λ is 24.1 × 10⁻¹⁶ Ω m² along b, 26.5 at 24° from the normal to the ab plane and 31.0 at 2° from [10−1], with a harmonic mean of 26.9."]}, "run_times": {"this_property": ["r²SCAN+rVV10 single point with band energies, 5 runs (12 atoms, 160 k-points): from 18 s (bands at 80 k-points) to 38 s (bands at 481 k-points) on 16 vCPUs (AMD EPYC), summing to 2.4 min.", "BoltzTraP2, band interpolation and Boltzmann transport, 3 runs (12 atoms, 4 bands): from 2 s (80 irreducible k-points) to 3 s (481 irreducible k-points) on 4 vCPUs (Intel Xeon), summing to 7 s.", "Together these used 39 vCPU-minutes."]}}